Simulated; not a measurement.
{"formula": "Ag3Br2Cl2", "space_group": "P-1", "property": "electric field gradients and quadrupole couplings", "method": {"name": "r²SCAN+rVV10", "program": "dft", "known_error": "In our tests on 74 crystals, 83 quadrupole couplings of various elements lay typically 10% from the measured ones, and within 25% four times in five, though small ones can be far off."}, "notes": ["The gradients are for atoms at rest. Vzz is the tensor's principal value of largest size. A coupling is the size of eQVzz/h, for the isotope's tabulated quadrupole moment Q (Stone, IAEA, INDC(NDS)-0833, 2021). A site's number counts its element's sites in the structure's order."], "caution": "Some of these results are doubtful; see the notes after them.", "structure": {"cell": {"a": 3.971, "b": 6.511, "c": 6.64, "alpha": 99.48, "beta": 94.19, "gamma": 101.14}, "sites": [["Ag", "1a", 0, 0, 0], ["Ag", "2i", 0.2582, 0.4963, 0.7479], ["Br", "2i", 0.1315, 0.2395, 0.373], ["Cl", "2i", 0.3629, 0.7458, 0.1188]], "relaxed_in": "r²SCAN+rVV10", "starting_structure": "a calculated one from the Open Quantum Materials Database"}, "values": {"sites": {"Ag1": {"Vzz_1e21_V_per_m2": 0.82, "asymmetry": 0.83}, "Ag2": {"Vzz_1e21_V_per_m2": 1.63, "asymmetry": 0.25}, "Br": {"Vzz_1e21_V_per_m2": 25.0, "asymmetry": 0.6, "isotope": "79Br", "quadrupole_coupling_size_MHz": 187, "highest_NQR_line_MHz": 98.8}, "Cl": {"Vzz_1e21_V_per_m2": 10.8, "asymmetry": 0.11, "Vzz_axis": "towards a neighbouring Ag", "isotope": "35Cl", "quadrupole_coupling_size_MHz": 21.3, "highest_NQR_line_MHz": 10.7}}}, "ground_state": {"method": "r²SCAN+rVV10", "program": "dft", "energy_above_hull_meV_per_atom": 0, "magnetic_order": "none"}, "notes_on_the_results": {"notes": ["By Löwdin's projections, Cl's p orbital along the axis of Vzz holds 1.75 electrons, and the two across it 1.90 each on average. These counts move charge from anions to cations, so they compare only between sites with like neighbours, and to about 0.03 electron. In our tests an imbalance of under 0.2 electron followed the gradient poorly.", "At Ag1, Ag2 and Br, a coarser mesh of k-points may change the gradient by up to a quarter, or by 0.04 × 10²¹ V/m² where it is small.", "Where the asymmetry is near 1, Vzz's sign and axis say little.", "The remaining notes are on the crystal's structure and ground state.", "By the formula's charges, there are holes on its Ag or its anions, which r²SCAN+rVV10 may spread too far. So the real crystal may have moments or a gap, as most other salts with such holes do in our calculations."]}, "run_times": {"this_property": ["r²SCAN+rVV10 single point with electric field gradients, 2 runs (7 atoms): 21 s (1,260 k-points) and 26 s (2,600 k-points) on 16 vCPUs (AMD EPYC).", "r²SCAN+rVV10 single point (7 atoms, 576 k-points): 13 s on 16 vCPUs (AMD EPYC).", "Together these used 16 vCPU-minutes."]}}